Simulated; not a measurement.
{"formula": "Cu2MnGeS4", "space_group": "Pmn2_1", "property": "lattice thermal conductivity", "of": {"temperature_K": 300}, "method": {"name": "the phonons' Boltzmann equation with three-phonon, four-phonon and isotope scattering but none by spins, and wave-like tunnelling between branches, on forces from r²SCAN", "program": "The DFT code, phono3py 4.13 and FourPhonon 1.3, with our own scripts for the force constants", "known_error": "In our test of r²SCAN near 300 K on 44 crystals that are bonded in three dimensions, it lay typically 13% above single crystals' measured values and 50% above polycrystals', and one in ten was off by a factor of 2. None of those was a metal or a magnet, or held hydrogen."}, "notes": ["The crystal is taken as perfectly ordered, and any mixing of its elements on one kind of site, as in a solid solution, would usually lower the conductivity, and greatly if their masses differ widely.", "The conductivity is a mean over directions, for the perfect lattice as it is at 0 K, whether or not that survives to this temperature.", "The force constants were fitted to the forces in 46 randomly displaced supercells, with Born charges found by perturbation theory with PBEsol+U, on the crystal as relaxed in that, with a U of 3.9 eV on Mn.", "The strongest bonds set the cubic forces' share, which says little of a loosely held atom.", "The carriers' medians are weighted by the heat that each mode carries, and that of the free path needn't be the product of the other two. These medians follow whichever modes still carry the heat, so more scattering can raise them.", "Branches are counted from the lowest at each wavevector.", "The phonons' mesh has 441 wavevectors, and a listed mode's share of the heat is that of all its equivalent wavevectors together. The modes nearest Γ also stand for the longer waves that the mesh misses, so their shares, and those of the lowest frequencies, depend on the mesh.", "Tunnelling between branches is in the conductivity, and is left out of the shares of the heat and of the medians.", "The grains' walls are taken to scatter every phonon. The values by axis within one grain have the bulk crystal's tunnelling.", "An element's sites are numbered in the order in which the structure lists them.", "The heat capacity and the diffusivity too are the vibrations' alone.", "Wavevectors q are in the reciprocal axes of the conventional cell.", "The remaining notes are on the crystal's structure and ground state.", "r²SCAN can choose the wrong magnetic order, or give one to a crystal that really has none."], "caution": "The crystal's structure or ground state is in some doubt; see the notes after the results.", "structure": {"cell": {"a": 7.569, "b": 6.468, "c": 6.216}, "sites": [["Cu", "4b", 0.2495, 0.1734, 0], ["Mn", "2a", 0, 0.3398, 0.4939], ["Ge", "2a", 0, 0.6732, 0.9934], ["S", "2a", 0, 0.3432, 0.8822], ["S", "2a", 0, 0.6865, 0.3552], ["S", "4b", 0.2385, 0.8403, 0.8668]], "relaxed_in": "r²SCAN", "starting_structure": "a calculated one from the Materials Project"}, "values": {"conductivity_W_per_m_K": 5.7, "conductivity_by_axis_W_per_m_K": {"a": 5.8, "b": 5.1, "c": 6.1}, "isotopically_pure_conductivity_W_per_m_K": 5.7, "conductivity_in_100_nm_grains_W_per_m_K": 2.7, "conductivity_by_axis_within_one_100_nm_grain_W_per_m_K": {"a": 2.8, "b": 2.3, "c": 2.9}, "frequency_below_which_heat_is_carried_in_100_nm_grains_cm-1": {"50%": 49, "90%": 114}, "percent_of_heat_by_the_lowest_three_branches_in_100_nm_grains": 78, "lattice_thermal_diffusivity_mm2_per_s": 2.9, "isochoric_heat_capacity_MJ_per_m3_K": 1.97, "heat_carriers": {"median_free_path_nm": 120, "median_speed_km_per_s": 2.4, "median_lifetime_ps": 42, "percent_of_heat_capacity_that_carries_half_the_heat": 0.43}, "frequency_below_which_heat_is_carried_cm-1": {"50%": 40, "90%": 66}, "percent_of_heat_by_frequency_cm-1": {"0 to 20": 12, "20 to 40": 37, "40 to 60": 37, "60 to 80": 7, "80 to 100": 1, "100 to 120": 1, "over 120": 4}, "percent_of_heat_by_branch": {"1": 31, "2": 34, "3": 24, "4": 2, "5": 1, "6": 1, "7 to 48": 7}, "modes_that_carry_the_most_heat": [{"branch": 3, "at": "q = (1/7, 0, 0)", "equivalent_wavevectors": 2, "frequency_cm-1": 33, "speed_km_per_s": 5.1, "lifetime_ps": 82, "percent_of_heat": 4.1}, {"branch": 3, "at": "q = (1/7, 0, 1/9)", "equivalent_wavevectors": 4, "frequency_cm-1": 45, "speed_km_per_s": 4.8, "lifetime_ps": 48, "percent_of_heat": 3.8}, {"branch": 3, "at": "q = (0, 1/7, 0)", "equivalent_wavevectors": 2, "frequency_cm-1": 37, "speed_km_per_s": 4.9, "lifetime_ps": 53, "percent_of_heat": 3.1}, {"branch": 3, "at": "q = (0, 0, 1/9)", "equivalent_wavevectors": 2, "frequency_cm-1": 35, "speed_km_per_s": 5.7, "lifetime_ps": 51, "percent_of_heat": 3.0}, {"branch": 3, "at": "q = (0, 1/7, 1/9)", "equivalent_wavevectors": 4, "frequency_cm-1": 48, "speed_km_per_s": 4.8, "lifetime_ps": 34, "percent_of_heat": 3.0}, {"branch": 2, "at": "q = (1/7, 0, 1/9)", "equivalent_wavevectors": 4, "frequency_cm-1": 26, "speed_km_per_s": 2.9, "lifetime_ps": 92, "percent_of_heat": 2.6}, {"branch": 2, "at": "q = (0, 0, 1/9)", "equivalent_wavevectors": 2, "frequency_cm-1": 15, "speed_km_per_s": 2.4, "lifetime_ps": 250, "percent_of_heat": 2.6}, {"branch": 2, "at": "q = (0, 1/7, 0)", "equivalent_wavevectors": 2, "frequency_cm-1": 18, "speed_km_per_s": 2.5, "lifetime_ps": 170, "percent_of_heat": 2.4}], "heat_capacity_weighted_anharmonic_linewidth_percent_of_frequency": 2.8, "cubic_forces_at_classical_thermal_displacements_percent_of_harmonic": 22, "four_phonon_percent_of_heat_carrying_phonons_scattering": 15, "tunnelling_percent_of_conductivity": 3}, "ground_state": {"method": "r²SCAN", "program": "dft", "energy_above_hull_meV_per_atom": 0, "magnetic_order": "antiferromagnetic"}, "notes_on_the_results": {"notes": ["The forces are those of the antiferromagnetic state that was calculated, at 0 K. Its spins then have less symmetry than the crystal, so the fit averages the force constants over their domains, and misses the harmonic forces by 0.5%. Heat that the spins carry is left out, and so is their scattering of phonons. That scattering would lower the lattice's part, above all where the spins are disordered. In our test at 300 K, MnF₂, MnO and MnTe, and NiO and Fe₂O₃ with a U, came out at 0.7 to 1.4 times their measured conductivities, but Cr₂O₃ at 3.4 times.", "The conductivity would be 17% higher without four-phonon scattering, and unchanged in the relaxation-time approximation.", "Our own correction for the longest sound waves, which phono3py's mesh samples poorly, gives 18% of the conductivity.", "Tunnelling isn't calculated again for the mean values without four-phonon scattering, with one isotope of each element and in grains, but is held at 0.17 W/(m K).", "By the fitted force constants, the lowest optical mode at Γ is 59 cm⁻¹, moving the atoms mostly along a, with 77% of its kinetic energy on Cu and 23% on S (12% on S1); and the lowest mode of the waves that double the cell, at q = (1/2, 0, 0), is 50 cm⁻¹, with 46% of its kinetic energy on Cu, 28% on S (15% on S3), 16% on Ge and 11% on Mn.", "A separate calculation of its harmonic spectrum, by frozen waves, found no imaginary mode at its own wavevectors.", "The remaining notes are on the crystal's structure and ground state.", "Without a U, the gap in r²SCAN of a compound with moments on an open d shell can be several times too narrow."]}, "run_times": {"this_property": ["Drawing of randomly displaced supercells: 2 s on 4 vCPUs (Intel Xeon).", "r²SCAN single point, 50 runs (spin-polarised): from 49 s (96 atoms, 4 k-points) to 4.9 min (160 atoms, 6 k-points) on 16 vCPUs (AMD EPYC), summing to 82 min.", "PBEsol+U single point (32 atoms, 16 k-points, spin-polarised): 29 s on 4 vCPUs (AMD EPYC).", "PBEsol+U single point, 2 runs (32 atoms, spin-polarised): 45 s (72 k-points) and 52 s (96 k-points) on 16 vCPUs (AMD EPYC).", "PBEsol+U relaxation (32 atoms, 32 k-points, spin-polarised, 6 steps): 40 s on 16 vCPUs (AMD EPYC).", "PBEsol+U single point with band energies, 2 runs (32 atoms, 72 k-points, spin-polarised): 51 s (bands at 13 k-points) and 3.5 min (bands at 102 k-points) on 16 vCPUs.", "PBEsol+U DFPT permittivity and Born charges with their ground state (32 atoms, 50 k-points, 384-point k-mesh for the field's response in a reduced basis, spin-polarised): 24 min on 32 vCPUs (Intel Xeon).", "phono3py and FourPhonon, phonon Boltzmann transport with three-phonon scattering and randomly sampled four-phonon processes, after a fit of force constants to given forces (16 atoms, 441 three-phonon q-points): 2.3 min on 16 vCPUs (AMD EPYC).", "Together these used 37 vCPU-hours."]}}